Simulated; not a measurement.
{"film": "hydrogenated amorphous silicon carbonitride (SiCN:H) with 39% H", "guest": "Mg", "method": "Plane-wave PAW DFT in our DFT code, at Γ, in fixed periodic cells with one added atom of the guest. Many starts were proposed by a learned potential, and r²SCAN found every structure here, with a cutoff of 330 eV, coarse grids and a held total spin. Energies are single points at those structures, with a free spin and the program's search for lower electronic states, in r²SCAN, r²SCAN+rVV10 and PBEsol at 570 eV, and in HSE06 and DD-PBE0 at 510 eV. (The cutoffs are smooth, and the program's warnings quote their upper ends, 10% higher.) Another method may prefer another site, spin or path than r²SCAN's. DD-PBE0 is PBE0 with 1/ε∞ of exact exchange, here 0.3. A full shell with a wide gap was tested for a magnetic state only in r²SCAN. There is no spin–orbit coupling, and no thermal or zero-point term. A cell's highest filled and lowest empty Kohn–Sham levels are given where they lie at the guest, shifted for its images, which can put them outside the gap.", "cells": "The film is modelled by 5 periodic cells, with no surface, which were chosen from 12 for a low energy and a wide gap. Each was built from chosen groups, with no dangling bond, by Wooten, Winer and Weaire's bond switching on our own rough springs, at a chosen 1.9 g/cm³, so its chemistry is assumed, and a deposited film has more defects. The learned potential PET-MAD-S 1.6 then relaxed each, with or without a brief anneal, and kept whichever of 50 or more local disturbances lowered it, and r²SCAN+rVV10 relaxed it to zero stress. This record uses 4 of them.", "check_against_measurements": "We found no measured energy of solution or charge level to check these against. Ten ions' bonds in silica, two silicate glasses and As₂Se₃ were a mean of 3.7% from those in X-ray absorption, and mostly too long, which missed our mark of 3%. The measured ions have compensating charges nearby, which these lack, and six are in a glass of another composition.", "known_errors": "Cells scatter by a median 0.14 eV, and in 10 trials another seed's first search moved the stablest energy by a mean of 0.15 eV (each about 6% of a typical one), and at worst by 0.65 eV. In cells four times as large, 9 energies at charge +1 moved by a mean of 0.02 eV (about 1%), 16 at +2 by 0.10 eV (2%), and 10 at higher charges by 0.25 eV (5%), and at worst by 0.53 eV. About a tenth of charged sites have a potential that is centred away from the guest, and can be further off. VASP's r²SCAN, at the same structures, differed from 21 energies of solution by a mean of 0.04 eV (1.5%). A search twice as hard found a site over 0.1 eV lower for 16 of 81 charges, and ended that much higher for 3. Real films have rarer and deeper sites, and other defects, than a few small cells do, and their density may differ.", "film_alone": {"atoms_in_a_cell": {"Si": 36, "N": 22, "C": 28, "H": 54}, "density_g_per_cm3": 1.89, "r²SCAN_permittivity_at_Γ_as_a_median_of_three_cells": {"static": 4.92, "optical": 3.31}, "gap_at_Γ_eV": {"r²SCAN": 4.04, "r²SCAN+rVV10": 3.95, "PBEsol": 3.52, "HSE06": 4.76, "DD-PBE0": 5.89}}, "definitions": "An energy of solution is that of moving one atom from its own crystal (hcp Mg, relaxed in each semilocal method on a dense mesh), or from the vacuum, to the lowest site found in a cell. Any electrons go to or from the middle of that method's gap. A real contact sets another Fermi level, and each eV higher adds the charge × 1 eV, so a negative energy needn't mean that the metal dissolves. A charge is the whole cell's, and needn't be the guest's oxidation state. Its images are corrected by Kumagai and Oba's scheme. Charges from 0 to +2 were tried. A learned potential relaxed over 100 starts in a cell, in its voids and its bonds, and at each charge r²SCAN relaxed the lowest few and some others. The guest replaces no atom, so a slow reaction with the film could end lower. A charge has values only if r²SCAN leaves no loose electron, hole or spin in the film in at least half of the cells, though the film's own bonds may take up or give a pair of electrons. A level under 0 or over the gap lies in a band. Two of the film's atoms count as bonded up to 0.33 Å over their covalent radii's sum, unless both are Si, Ge, B or P and they share two or more N, O or C neighbours. A bond is listed as broken or made only if their distance also changes by over 0.5 Å, and a metal's contacts with metals, Si or Ge aren't listed.", "stablest_charge_at_mid-gap": {"r²SCAN": "0", "r²SCAN+rVV10": "0", "PBEsol": "0", "HSE06": "0", "DD-PBE0": "0"}, "its_mean_energy_of_solution_eV": {"from_its_crystal": {"r²SCAN": -0.12, "r²SCAN+rVV10": -0.21, "PBEsol": 0.08}, "from_the_free_atom": {"r²SCAN": -1.83, "r²SCAN+rVV10": -2.03, "PBEsol": -1.63, "HSE06": -1.45, "DD-PBE0": -1.49}}, "mean_charge_levels_over_the_valence_edge_eV": {"r²SCAN": {"+2/0": 1.18}, "r²SCAN+rVV10": {"+2/0": 1.18}, "PBEsol": {"+2/0": 1.12}, "HSE06": {"+2/0": 1.77}, "DD-PBE0": {"+2/0": 2.37}}, "methods_agree_on": {"the_stablest_charge": true, "the_sign_from_its_crystal": false, "the_sign_from_the_free_atom": true}, "by_charge": {"0": {"mean_from_its_crystal_eV": {"r²SCAN": -0.12, "r²SCAN+rVV10": -0.21, "PBEsol": 0.08}, "mean_from_the_free_atom_eV": {"r²SCAN": -1.83, "r²SCAN+rVV10": -2.03, "PBEsol": -1.63, "HSE06": -1.45, "DD-PBE0": -1.49}, "r²SCAN_lowest_sites": {"cell 1": {"from_its_crystal_eV": -0.06, "film's_bonds_changed": {"broken": {"N–H": 1}}, "neighbours_Å": "H 1.71, N 2.03, N 2.21, N 2.26", "guest's_Bader_charge_e": 1.67, "cell's_moment_μB": 0, "atoms_within_3.6_Å_of_the_guest_xyz": "H -1.11 1.13 0.62; N 1.71 -1.04 0.34; N -1.36 -1.73 -0.14; N 0.89 -0.10 -2.07; H -1.94 -1.62 0.70; Si 1.75 -1.54 -1.27; H -2.08 0.09 2.13; H -1.77 1.04 -2.36; H -1.50 2.69 -0.54; H 0.58 2.76 1.51; Si -0.43 -3.25 0.06; Si 1.95 -2.19 1.55; Si -2.42 -1.79 -1.56; Si -0.28 -0.53 -3.35; Si 1.88 1.31 -2.73; H 1.48 3.10 -1.03"}, "cell 2": {"from_its_crystal_eV": -0.42, "film's_bonds_changed": {"broken": {"Si–N": 1, "N–H": 1}, "made": {"Si–H": 1}}, "neighbours_Å": "N 2.00, N 2.05, N 2.17, N 2.17, H 2.22", "guest's_Bader_charge_e": 1.73, "cell's_moment_μB": 0, "highest_filled_level": {"over_the_film's_valence_edge_eV": 0.21, "share_on_the_guest": 0.01}, "atoms_within_3.6_Å_of_the_guest_xyz": "N 0.33 1.95 0.26; N 0.48 -0.01 -1.99; N -2.13 0.34 -0.26; N 2.13 -0.38 0.17; H 0.54 -2.05 0.68; H -1.28 -1.92 0.73; C -0.35 -2.04 1.31; Si 2.13 -0.50 -1.48; Si 0.57 1.90 1.90; H -2.71 -0.48 -0.11; H 0.12 -0.66 -2.69; C -0.92 0.83 2.56; H -1.44 -2.08 -1.54; Si -2.35 1.26 1.32; Si 0.17 1.64 -2.52; Si -0.34 -0.95 2.86; N -1.35 2.28 -2.01; Si 1.21 3.18 -0.45; N 2.17 1.29 2.34; Si 3.20 0.34 1.26; Si -2.71 1.28 -1.72; H -0.41 -3.06 1.69; H 2.24 -1.90 -1.98"}, "cell 3": {"from_its_crystal_eV": 0.06, "film's_bonds_changed": {"broken": {"N–H": 1}}, "neighbours_Å": "H 1.73, N 2.04, N 2.27", "guest's_Bader_charge_e": 1.67, "cell's_moment_μB": 0, "atoms_within_3.6_Å_of_the_guest_xyz": "H -1.15 0.50 -1.19; N -0.48 -0.11 1.98; N 1.99 -0.46 -0.97; H -0.66 -2.17 0.59; Si -0.65 -1.79 2.07; H 1.89 2.06 0.98; H 2.40 0.07 1.87; H -0.73 -1.79 -2.59; Si 2.06 0.48 -2.46; H -3.25 0.47 0.92; H -0.56 2.79 -1.91; H 0.29 3.43 -0.52; C 3.09 -0.71 1.53; Si 2.49 -2.17 -1.28; Si -0.54 0.73 3.46; N 2.20 2.05 -1.95"}, "cell 4": {"from_its_crystal_eV": -0.07, "film's_bonds_changed": {"broken": {"Si–C": 1}}, "neighbours_Å": "C 2.17, H 2.19, N 2.30, C 2.36, Si 2.40, Si 2.55", "guest's_Bader_charge_e": 1.6, "cell's_moment_μB": 0, "highest_filled_level": {"over_the_film's_valence_edge_eV": 0.71, "share_on_the_guest": 0.17}, "atoms_within_3.6_Å_of_the_guest_xyz": "C 1.40 -1.53 0.65; H 0.42 -2.04 0.68; N 1.53 1.19 1.23; C 0.84 0.12 -2.20; Si -1.93 1.41 -0.09; Si 2.08 -0.79 -1.25; H 1.08 1.91 1.78; Si 1.90 -0.33 2.09; Si 0.66 1.97 -2.09; C -0.81 2.71 -1.13; Si 2.67 1.87 0.02; C 3.40 0.30 -0.54; H -2.82 0.15 -2.02; H -2.60 2.20 1.00; C -3.33 0.59 -1.14"}}}, "+1": {"mean_from_its_crystal_eV": {"r²SCAN": 1.22, "r²SCAN+rVV10": 1.07, "PBEsol": 1.27}, "mean_from_the_free_atom_eV": {"r²SCAN": -0.49, "r²SCAN+rVV10": -0.74, "PBEsol": -0.45, "HSE06": -0.29, "DD-PBE0": -0.37}, "r²SCAN_lowest_sites": {"cell 1": {"from_its_crystal_eV": 1.18, "charge_correction_in_that_eV": 0.33, "film's_bonds_changed": "none", "neighbours_Å": "N 2.19, N 2.22, N 2.28", "guest's_Bader_charge_e": 1.1, "cell's_moment_μB": 1.0, "guest's_Hirshfeld_moment_μB": 0.51, "atoms_within_3.6_Å_of_the_guest_xyz": "N -1.24 -1.81 -0.07; N 1.87 -1.14 0.40; N 1.04 -0.21 -2.02; H 2.52 -0.38 0.57; H -1.83 -1.73 0.76; Si 1.87 -1.66 -1.29; H -1.86 -0.02 2.15; H -1.42 2.48 -0.41; H -1.62 0.95 -2.29; H 0.66 2.61 1.58; Si -2.30 -1.89 -1.52; Si -0.33 -3.35 0.12; Si -0.16 -0.62 -3.31; H -3.08 -0.65 -1.60; H 1.63 3.00 -0.95; Si 2.07 -2.38 1.66; Si 2.03 1.23 -2.68"}, "cell 2": {"from_its_crystal_eV": 1.31, "charge_correction_in_that_eV": 0.35, "film's_bonds_changed": {"broken": {"Si–N": 1}}, "neighbours_Å": "N 1.97, N 2.04, N 2.08, H 2.13, N 2.46", "guest's_Bader_charge_e": 1.73, "cell's_moment_μB": 1.0, "guest's_Hirshfeld_moment_μB": 0.01, "highest_filled_level": {"over_the_film's_valence_edge_eV": -0.38, "share_on_the_guest": 0.0}, "lowest_empty_level": {"over_the_film's_valence_edge_eV": 1.92, "share_on_the_guest": 0.0}, "atoms_within_3.6_Å_of_the_guest_xyz": "N 0.58 1.86 0.26; N 0.61 0.01 -1.95; N -2.04 0.35 -0.24; H 0.35 -2.05 0.46; C -0.34 -2.04 1.31; N 2.39 -0.55 0.22; H -1.38 -2.03 0.95; H -2.63 -0.47 -0.10; H 0.22 -0.63 -2.63; Si 2.25 -0.50 -1.52; Si 0.72 1.89 1.92; C -0.78 0.84 2.56; H -1.33 -2.10 -1.50; H 2.41 -1.51 0.58; Si -2.24 1.28 1.34; Si -0.23 -0.94 2.86; Si 0.30 1.68 -2.51; N -1.22 2.29 -1.97; Si -2.60 1.29 -1.71; Si 1.36 3.18 -0.43; H -0.21 -3.05 1.71; H -1.43 3.23 0.30; N 2.33 1.29 2.35"}, "cell 3": {"from_its_crystal_eV": 1.59, "charge_correction_in_that_eV": 0.35, "film's_bonds_changed": "none", "neighbours_Å": "N 2.15, N 2.35", "guest's_Bader_charge_e": 1.09, "cell's_moment_μB": 1.0, "guest's_Hirshfeld_moment_μB": 0.55, "highest_filled_level": {"over_the_film's_valence_edge_eV": 1.06, "share_on_the_guest": 0.46}, "atoms_within_3.6_Å_of_the_guest_xyz": "N 1.90 -0.48 -0.86; N -0.77 -0.11 2.21; H -0.84 -2.10 0.74; H -1.62 0.23 1.74; H 1.74 2.07 1.09; H 2.25 0.09 1.96; Si -0.83 -1.87 2.23; H -0.83 -1.77 -2.42; Si 1.99 0.47 -2.35; H -0.69 2.78 -1.82; H 0.15 3.39 -0.41; N 2.08 2.04 -1.82; C 2.93 -0.71 1.65; Si 2.39 -2.19 -1.15; H -3.37 0.41 0.94; Si 3.53 -0.32 -0.05; N 0.73 0.09 -3.47"}, "cell 4": {"from_its_crystal_eV": 0.82, "charge_correction_in_that_eV": 0.33, "film's_bonds_changed": {"broken": {"Si–C": 1}}, "neighbours_Å": "H 1.95, N 2.15, N 2.17, N 2.19", "guest's_Bader_charge_e": 1.73, "cell's_moment_μB": 1.0, "atoms_within_3.6_Å_of_the_guest_xyz": "H 0.48 1.76 0.71; N -1.74 -0.88 -0.91; N -0.74 -1.27 1.60; N 1.48 -1.54 -0.46; H 0.69 1.17 -2.00; H -1.57 1.60 -1.06; H 2.32 -1.33 0.08; Si -2.59 0.67 -0.38; Si -1.67 -2.17 0.37; Si 1.10 1.46 2.09; C 2.08 -0.10 1.88; H 2.66 -0.04 0.96; C 1.71 0.78 -2.18; Si 0.89 -1.60 2.23; Si 1.80 -1.09 -2.12; C -2.51 0.91 1.42; Si -1.57 0.00 2.66; H 2.39 1.28 -1.49; Si -1.41 -1.31 -2.64; Si 1.08 -3.21 0.01; N -0.64 -3.43 -0.18; C -0.14 1.07 3.33; C 0.41 -1.95 -2.92"}}}, "+2": {"mean_from_its_crystal_eV": {"r²SCAN": 1.55, "r²SCAN+rVV10": 1.38, "PBEsol": 1.35}, "mean_from_the_free_atom_eV": {"r²SCAN": -0.16, "r²SCAN+rVV10": -0.43, "PBEsol": -0.36, "HSE06": -0.23, "DD-PBE0": -0.34}, "r²SCAN_lowest_sites": {"cell 1": {"from_its_crystal_eV": 1.5, "charge_correction_in_that_eV": 1.26, "film's_bonds_changed": "none", "neighbours_Å": "N 2.06, N 2.13, N 2.22, N 2.39, N 2.71", "guest's_Bader_charge_e": 1.73, "cell's_moment_μB": 0, "atoms_within_3.6_Å_of_the_guest_xyz": "N 0.81 -1.09 1.55; N 1.47 0.92 -1.24; N -1.99 -0.99 -0.15; N 1.24 -1.72 -1.11; H -0.28 1.49 1.93; H 0.98 2.22 0.84; H -2.67 -0.36 0.29; N -0.47 -0.40 -2.64; H -1.65 2.00 -0.81; Si 0.98 -2.53 0.40; Si -2.04 -0.31 -1.87; Si 2.58 -0.51 -1.12; H 2.00 1.77 -1.06; C 0.46 2.30 1.80; Si 0.61 0.98 -2.81; C -2.39 1.48 -1.44; Si 2.45 -0.59 2.11; Si 0.39 -1.95 -2.65; Si -2.08 -2.50 0.91; Si -0.14 -1.71 2.95; C 3.44 -0.66 0.51; C -0.60 -3.52 0.35"}, "cell 2": {"from_its_crystal_eV": 1.77, "charge_correction_in_that_eV": 1.23, "film's_bonds_changed": {"broken": {"Si–C": 1}, "made": {"Si–N": 1}}, "neighbours_Å": "C 2.09, N 2.21, N 2.22", "guest's_Bader_charge_e": 1.71, "cell's_moment_μB": 0, "atoms_within_3.6_Å_of_the_guest_xyz": "C -1.24 1.46 0.82; N 0.48 -1.06 -1.88; N -1.75 -1.35 -0.16; H 1.34 1.71 1.04; H 0.36 -1.61 1.93; H 1.81 1.49 -1.03; Si -0.68 -2.30 -1.22; Si 0.06 2.25 1.72; Si 0.22 0.59 -2.78; Si -1.97 1.91 -0.79; N -1.29 1.19 -2.27; Si -2.04 -1.63 1.56; C -0.51 -1.56 2.62; C 1.73 1.53 -2.13; N 0.00 -3.43 -0.07; Si -2.91 1.11 1.46; Si -3.34 -0.74 -0.82"}, "cell 3": {"from_its_crystal_eV": 1.46, "charge_correction_in_that_eV": 1.23, "film's_bonds_changed": {"broken": {"Si–N": 1}, "made": {"Si–N": 2}}, "neighbours_Å": "N 1.99, N 2.16, H 2.20, N 2.25, N 2.26", "guest's_Bader_charge_e": 1.73, "cell's_moment_μB": 0, "atoms_within_3.6_Å_of_the_guest_xyz": "N 0.44 0.41 1.90; N -1.01 -1.87 -0.39; H 2.12 0.53 0.20; N 1.00 -0.85 -1.83; N -1.30 0.28 -1.82; Si 0.43 -2.40 -1.20; Si 1.97 1.01 1.62; H -1.33 -2.49 0.35; Si -2.32 -1.06 -1.33; H 2.01 -0.79 -1.94; N -2.19 -0.46 1.86; H -1.84 1.12 -2.01; Si -0.96 0.59 2.78; Si -0.05 0.03 -3.05; H 1.44 -2.89 -0.25; H -2.49 2.29 0.57"}, "cell 4": {"from_its_crystal_eV": 1.48, "charge_correction_in_that_eV": 1.26, "film's_bonds_changed": "none", "neighbours_Å": "H 1.97, N 2.14, N 2.18, N 2.19, H 2.30", "guest's_Bader_charge_e": 1.73, "cell's_moment_μB": 0, "atoms_within_3.6_Å_of_the_guest_xyz": "H 0.42 1.76 0.78; N 1.45 -1.52 -0.39; N -1.85 -0.85 -0.78; N -0.82 -1.14 1.67; H -1.60 1.59 -0.46; H 0.63 1.21 -1.89; H 2.29 -1.33 0.15; H 2.58 0.00 0.98; C 1.65 0.81 -2.07; Si -1.73 -2.15 0.47; C 2.04 -0.07 1.93; Si 1.07 1.48 2.16; Si -2.75 0.64 -0.13; Si 0.84 -1.55 2.30; Si 1.77 -1.06 -2.04; H 2.33 1.32 -1.38; Si -1.47 -1.27 -2.54; Si -1.67 0.03 2.84; Si 1.04 -3.19 0.09; C 0.37 -1.90 -2.84; N -0.68 -3.38 -0.09; C -0.19 1.10 3.39"}}}}, "doubts": ["Some of these results are doubtful; see the notes after them."], "notes_on_the_results": {"doubts": ["No lower charge than the stablest was tried.", "At charge +1 in cell 4, in r²SCAN, r²SCAN+rVV10, PBEsol, HSE06 and DD-PBE0, much of the spin lies in the film, away from the guest.", "At charge +1 in cell 4, the film ends 0.07 eV lower in r²SCAN once the guest is taken out again, and that gain isn't counted.", "At charge +2 in cell 4, the film ends 0.07 eV lower in r²SCAN once the guest is taken out again, and that gain isn't counted."]}, "run_times": ["the guest's starting places, by geometry alone, 4 runs: 11 to 12 s each on 4 vCPUs (AMD EPYC).", "relaxations with a learned potential, and not DFT, 24 runs (141 atoms): 6 to 37 s each on one shared H100.", "relaxations at each charge, in r²SCAN at the searches' cutoff, in our DFT code, 4 runs (141 atoms): 729 to 1,185 s each on 8 vCPUs (AMD EPYC).", "single points in r²SCAN, then r²SCAN+rVV10, then PBEsol, with the search for lower states, in our DFT code, 16 runs (140 to 141 atoms): 51 to 269 s each on 8 vCPUs (AMD EPYC).", "single points in HSE06, then DD-PBE0, with the search for lower states, in our DFT code, 16 runs (140 to 141 atoms): 12 to 30 s each on one H200.", "relaxations of the film with the guest taken out, in r²SCAN at the searches' cutoff, in our DFT code, 4 runs (140 atoms): 276 to 596 s each on 4 vCPUs (AMD EPYC).", "single points in r²SCAN, with the search for lower states, in our DFT code, 3 runs (140 atoms): 47 to 100 s each on 8 vCPUs (AMD EPYC, Intel Xeon).", "the free atom in r²SCAN, in our DFT code (1 atoms): 39 s on 8 vCPUs (AMD EPYC).", "the free atom in r²SCAN+rVV10, in our DFT code (1 atoms): 51 s on 8 vCPUs (AMD EPYC).", "the free atom in PBEsol, in our DFT code (1 atoms): 7 s on 8 vCPUs (AMD EPYC).", "the free atom in HSE06, in our DFT code (1 atoms): 27 s on 8 vCPUs (AMD EPYC).", "the free atom in DD-PBE0, in our DFT code (1 atoms): 26 s on 8 vCPUs (AMD EPYC).", "the guest's own crystal, relaxed in r²SCAN, in our DFT code (2 atoms): 18 s on 8 vCPUs (AMD EPYC).", "the guest's own crystal, relaxed in r²SCAN+rVV10, in our DFT code (2 atoms): 13 s on 8 vCPUs (AMD EPYC).", "the guest's own crystal, relaxed in PBEsol, in our DFT code (2 atoms): 9 s on 8 vCPUs (AMD EPYC)."]}